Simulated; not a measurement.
{"formula": "LaNi12B6", "space_group": "Cmc2_1", "property": "sound speeds, the Debye temperature, and rough estimates of the thermal conductivity", "method": {"name": "Christoffel's equation for sound, starting from the crystal as relaxed in PBEsol", "program": "dft", "run_in": "PBEsol", "by_quantity": ["Debye temperature, longitudinal speed of sound, transverse speed of sound: PBEsol, from the elastic constants"], "in_general": "The elastic constants, from strained cells in the ground state's own method, give the speeds and the Debye temperature. Cahill's model gives the conductivity of a glass, and Slack's formula a rough one for the crystal, with no scattering calculated and the anharmonicity guessed from Poisson's ratio. In our test on 51 measured crystals, with r²SCAN's elastic constants, Slack's was typically off by a factor of 2.6, either way. The ground state's own program gives the stresses. Our own scripts fit the elastic constants to them, and apply the published formulas."}, "values": {"longitudinal_sound_speed_of_a_polycrystal_in_km/s": 6.61, "shear_sound_speed_of_a_polycrystal_in_km/s": 3.59, "Debye_mean_of_the_sound_speeds_in_km/s": 4.0, "highest_sound_speed_in_any_direction_in_km/s": 6.83, "lowest_sound_speed_in_any_direction_in_km/s": 3.16, "acoustic_impedance_of_a_polycrystal_in_MRayl": 52.3, "Debye_temperature_from_the_elastic_constants_in_K": 552, "least_lattice_thermal_conductivity_at_300_K_by_Cahill's_model_in_W/(m_K)": 1.33, "lattice_thermal_conductivity_at_300_K_by_Slack's_formula_in_W/(m_K)": null}, "structure": {"cell": {"a": 9.503, "b": 7.324, "c": 10.952}, "sites": [["La", "4a", 0, 0.1677, 0.0001], ["Ni", "4a", 0, 0.2222, 0.4002], ["Ni", "4a", 0, 0.4312, 0.5836], ["Ni", "8b", 0.1334, 0.0119, 0.245], ["Ni", "8b", 0.1325, 0.3282, 0.7643], ["Ni", "8b", 0.1325, 0.3414, 0.225], ["Ni", "8b", 0.182, 0.1882, 0.5628], ["Ni", "8b", 0.1907, 0.4655, 0.4326], ["B", "4a", 0, 0.1648, 0.6662], ["B", "4a", 0, 0.4854, 0.3389], ["B", "8b", 0.2062, 0.1925, 0.3781], ["B", "8b", 0.2141, 0.4621, 0.6142]], "relaxed_in": "PBEsol", "starting_structure": "a measured one from the Crystallography Open Database"}, "notes_on_the_results": {"notes": ["Sound, from the elastic constants by the DFT code's PBEsol: in a polycrystal 6.61 km/s lengthwise and 3.59 in shear, from a bulk modulus of 210 GPa, a shear modulus of 102 GPa and a density of 7.91 g/cm³. Its acoustic impedance is 52.3 MRayl.", "The three waves' speeds in km/s are 6.78, 3.76 and 3.16 along a; 6.83, 3.68 and 3.16 along b; 6.47, 3.76 and 3.68 along c. Over all directions they range from 3.16 to 6.83.", "Debye temperature: 552 K, from a mean speed of 4.00 km/s, which is over the single crystal's directions and weights the slowest waves most.", "Cahill's model gives 1.33 W/(m K) at 300 K for the conductivity that its lattice would have as a glass, which is roughly the least that it could have.", "In PBEsol it is a metal, whose electrons carry and scatter heat, so Slack's estimate is left out."]}, "run_times": {"this_calculation": ["PBEsol relaxation in a fixed cell for the elastic constants, 6 runs (38 atoms, 600 k-points): from 21 min to 47 min (both of those: 5 steps) on 16 vCPUs, summing to 3.3 h."]}}